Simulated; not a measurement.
{"material": "amorphous SiO₂/largely crystalline HfO₂ with an oxide layer of 75% Sr and 25% Li", "family": "dipole layers between amorphous silica and largely crystalline hafnia", "design": {"dopant": "Sr", "codopant": "Li", "share": 25}, "added_cations_1e14_per_cm2": {"Li": 1.81, "Sr": 5.44}, "method": "Learned potentials made this structure. NEP89 quenched the two films, and PET-MAD relaxed them, and then, with every mass set to 25 u, melted the middle of the stack at 5000 K, held it at 3200 K for 4.5 ps, cooled it to 1400 K in 9 ps and then to 100 K, and relaxed it. r²SCAN at 500 eV (PAW, Γ point, dipole correction) then relaxed it for up to 12 steps, towards 0.12 eV/Å. Atoms tagged 0 stayed where the potentials put them, and those tagged 2 moved as one body. The undoped stacks' and crystalline oxides' values were calculated beforehand in the DFT code, with the same PAW files. A threshold shift is the vacuum step of a blank, which is the same stack with a layer of HfO₂, less this stack's.", "check_against_measurements": "This method missed its check: for six elements, differences between mean shifts were 0.32 V off, where 0.25 was allowed and predicting no change gives 0.44. That supports a large change's direction, and not its size. The other quantities are unchecked. No measured shift was compared for Li. Measured with Sr alone, in other stacks: the most negative of five caps of unknown dose (Kirsch et al., Applied Physics Letters, 2008), whose shifts were 0.25 to 0.6 V in size (Sivasubramani et al., VLSI Symposium 2007).", "limits": "There is no silicon channel, gate metal or fixed charge, and the layer was put at the interface by hand. The potentials have no explicit long-range electrostatics. PET-MAD's energies favour large dipoles more than r²SCAN's do, so it probably exaggerates differences between layers. The slab's free faces can set its gap. The melt's height is fixed by an assumed volume for each oxide, which the added thickness mostly repeats.", "note": "This is one small glass. Its step scatters from glass to glass by 0.6 to 1.2 V, depending on the layer, so only the mean of many is a prediction. A state's shares are as the DFT code divides it among the atoms, and another division would give other shares.", "zero_of_the_shifts": "The blank only adds HfO₂ to HfO₂, which should shift nothing, yet its vacuum step lies 0.26 ± 0.05 V from that of the stack with no layer, for an unknown cause. So the zero of these shifts is unsure by about that much, and those from the blank were mostly more negative than the measured ones.", "threshold_shift_of_all_cells_V": {"mean": -1.219, "standard_error": 0.075, "cells": 128, "mean_from_the_stack_with_no_layer": -0.954}, "r2SCAN": {"vacuum_step_hafnia_less_silica_eV": -0.949, "slab_gap_eV": 4.536, "highest_filled_state_shares": {"O": 0.93, "Si": 0.02, "Hf": 0.01, "Sr": 0.04, "Li": 0.0}, "lowest_empty_state_shares": {"O": 0.43, "Si": 0.0, "Hf": 0.55, "Sr": 0.01, "Li": 0.0}, "threshold_shift_V": -0.732, "largest_force_left_eV_per_angstrom": 0.372, "dopants": {"Li": {"effective_coordination_number": 3.27, "oxygen_bond_angstrom": 1.984, "share_of_its_oxygens_on_Si": 0.88, "share_of_its_oxygens_on_Hf": 0.38}, "Sr": {"effective_coordination_number": 4.81, "oxygen_bond_angstrom": 2.497, "share_of_its_oxygens_on_Si": 0.83, "share_of_its_oxygens_on_Hf": 0.33}}, "Si_O_Si_bridges": 40, "oxygens_on_one_Si": 16, "O_O_bonds": 0}, "structure_from_the_learned_potentials": {"cell_angstrom": [10.5, 10.5, 29.0], "elements": "O O Si O O Si O Si Si O O O Si O O O O O O O O O O Si O O O O O Si Si O Si Si O O O O Si O O O O Si Si O Si Si Si O O Si Si O Si O O O Si O O O Si O Si O O Si O O O Si O O Hf O O O Hf O Hf O O O O O O Hf O O Hf O O O O O Hf O Hf O Hf O Hf O Hf Hf O Hf Hf Hf O Hf O O Hf O O Hf O Hf O Hf O O O O O O O O Hf Hf O Hf O O O O Hf O Hf O O O O O Sr O O Sr O Li Li Sr O Sr O Sr Sr", "tags": "101110010000011110111100011001100101111000100010100000101101001000011010121221211211122112111121122211222212222121212122112212211112111222211212111111111111111", "positions_angstrom": [[6.791, 7.078, 11.494], [4.267, 9.809, 8.921], [2.1, 2.651, 10.582], [10.238, 0.432, 16.157], [9.234, 9.467, 14.175], [1.011, 0.326, 6.873], [6.202, 9.382, 7.0], [6.112, 1.225, 12.631], [4.406, 6.244, 7.342], [1.91, 1.123, 5.772], [3.037, 5.492, 7.733], [6.726, 3.792, 5.312], [10.164, 8.204, 6.761], [1.096, 6.577, 10.176], [5.942, 2.676, 13.292], [2.955, 2.845, 11.91], [7.352, 0.486, 13.479], [7.624, 4.59, 7.731], [2.39, 9.582, 10.867], [0.693, 7.313, 12.762], [0.547, 2.328, 11.028], [2.843, 1.368, 9.902], [8.337, 10.475, 7.991], [10.288, 6.881, 9.302], [7.386, 8.302, 9.039], [2.027, 3.882, 9.51], [8.275, 9.197, 11.638], [5.408, 3.419, 7.594], [9.9, 5.67, 8.296], [3.201, 9.39, 16.071], [9.335, 9.598, 15.864], [10.489, 1.35, 7.579], [3.357, 1.663, 6.299], [1.338, 6.209, 11.765], [8.288, 2.269, 6.659], [8.702, 3.374, 11.631], [0.466, 4.803, 12.112], [2.396, 9.316, 14.677], [7.832, 7.949, 10.595], [9.252, 4.658, 5.809], [2.946, 2.609, 7.58], [0.332, 9.541, 6.148], [6.916, 8.322, 13.758], [2.288, 4.052, 7.908], [7.985, 3.82, 6.34], [8.599, 2.178, 9.295], [7.712, 2.683, 10.544], [4.647, 9.438, 7.38], [2.785, 10.287, 9.484], [0.233, 6.815, 6.126], [1.908, 10.267, 8.098], [6.268, 4.406, 8.584], [8.918, 1.454, 7.897], [4.84, 5.424, 5.976], [10.301, 3.312, 12.111], [10.433, 8.205, 8.375], [5.392, 6.224, 13.501], [6.581, 3.836, 10.062], [7.622, 9.087, 7.654], [9.133, 7.041, 10.409], [4.16, 0.255, 6.526], [5.475, 5.844, 8.551], [7.897, 9.495, 13.219], [4.175, 7.852, 7.132], [10.364, 5.351, 6.764], [8.543, 8.26, 6.601], [1.026, 4.237, 6.907], [6.85, 6.731, 13.172], [8.048, 5.814, 13.687], [4.233, 2.712, 5.382], [6.82, 1.49, 11.134], [5.255, 3.833, 5.998], [9.834, 4.159, 16.086], [6.701, 0.74, 23.627], [7.03, 2.51, 19.508], [6.704, 4.239, 23.637], [1.449, 0.737, 23.628], [8.362, 2.504, 17.892], [2.745, 9.48, 23.259], [10.43, 9.476, 18.385], [7.014, 6.014, 19.485], [9.471, 2.487, 21.868], [5.564, 0.833, 20.013], [8.1, 4.251, 19.697], [5.393, 9.575, 18.142], [9.142, 7.739, 23.68], [6.749, 5.986, 21.676], [4.315, 4.295, 18.489], [5.614, 4.254, 20.038], [6.746, 9.489, 21.67], [1.743, 5.962, 19.568], [0.336, 0.848, 20.0], [2.867, 7.776, 19.733], [4.422, 8.272, 16.129], [6.75, 2.496, 21.674], [8.38, 5.964, 17.902], [9.573, 4.245, 18.079], [1.497, 5.983, 21.676], [2.748, 2.483, 23.261], [6.701, 7.74, 23.629], [6.774, 9.52, 19.608], [0.42, 2.448, 17.99], [7.997, 9.486, 23.254], [4.217, 9.482, 21.868], [0.083, 0.737, 22.154], [7.998, 2.485, 23.258], [2.548, 8.999, 17.574], [7.998, 5.986, 23.261], [2.746, 5.981, 23.263], [0.083, 7.736, 22.155], [3.891, 7.733, 23.686], [4.345, 0.982, 18.181], [3.896, 4.232, 23.688], [5.567, 7.716, 19.984], [5.332, 7.734, 22.158], [9.87, 8.095, 16.227], [4.22, 5.984, 21.875], [9.604, 0.855, 18.204], [1.449, 7.733, 23.631], [0.086, 4.237, 22.158], [2.911, 4.242, 19.936], [1.611, 9.428, 19.505], [9.142, 0.734, 23.679], [9.469, 9.487, 21.862], [5.598, 5.972, 18.048], [3.89, 0.728, 23.681], [1.5, 2.493, 21.674], [0.431, 5.965, 18.013], [0.366, 4.205, 19.929], [2.815, 0.634, 19.451], [4.26, 7.642, 18.201], [5.337, 4.236, 22.162], [3.122, 5.901, 17.986], [1.712, 2.516, 19.553], [5.611, 2.604, 18.028], [4.222, 2.486, 21.874], [1.496, 9.484, 21.672], [9.145, 4.234, 23.681], [5.331, 0.734, 22.156], [8.051, 7.936, 19.421], [9.681, 7.55, 18.223], [1.453, 4.236, 23.636], [8.062, 0.6, 19.534], [9.47, 5.986, 21.872], [8.029, 9.873, 16.789], [3.086, 2.705, 17.92], [4.657, 4.475, 12.062], [10.279, 2.701, 13.589], [3.764, 0.418, 16.334], [0.828, 9.626, 12.725], [2.902, 6.108, 12.048], [3.559, 1.0, 11.736], [6.186, 9.288, 16.345], [4.024, 8.206, 12.998], [4.93, 0.165, 12.524], [1.089, 2.384, 15.641], [0.346, 7.618, 20.01], [10.181, 6.214, 14.7], [8.012, 3.341, 14.486]]}, "structure_after_r2SCAN": {"cell_angstrom": [10.5, 10.5, 29.0], "elements": "O O Si O O Si O Si Si O O O Si O O O O O O O O O O Si O O O O O Si Si O Si Si O O O O Si O O O O Si Si O Si Si Si O O Si Si O Si O O O Si O O O Si O Si O O Si O O O Si O O Hf O O O Hf O Hf O O O O O O Hf O O Hf O O O O O Hf O Hf O Hf O Hf O Hf Hf O Hf Hf Hf O Hf O O Hf O O Hf O Hf O Hf O O O O O O O O Hf Hf O Hf O O O O Hf O Hf O O O O O Sr O O Sr O Li Li Sr O Sr O Sr Sr", "tags": "101110010000011110111100011001100101111000100010100000101101001000011010121221211211122112111121122211222212222121212122112212211112111222211212111111111111111", "positions_angstrom": [[6.728, 7.131, 11.434], [4.267, 9.809, 8.921], [2.076, 2.671, 10.618], [10.276, 1.076, 15.508], [9.28, 9.877, 13.741], [1.011, 0.326, 6.873], [6.202, 9.382, 7.0], [6.044, 1.282, 12.576], [4.406, 6.244, 7.342], [1.91, 1.123, 5.772], [3.037, 5.492, 7.733], [6.726, 3.792, 5.312], [10.164, 8.204, 6.761], [1.135, 6.544, 10.066], [5.884, 2.72, 13.252], [2.778, 2.906, 12.045], [7.015, 0.364, 13.605], [7.624, 4.59, 7.731], [2.364, 9.353, 10.69], [0.857, 7.506, 12.551], [0.476, 2.464, 10.867], [2.753, 1.304, 10.059], [8.337, 10.475, 7.991], [10.288, 6.881, 9.302], [7.386, 8.302, 9.039], [2.159, 3.884, 9.527], [8.148, 9.309, 11.476], [5.408, 3.419, 7.594], [9.9, 5.67, 8.296], [3.382, 10.154, 15.19], [9.602, 10.116, 15.365], [10.489, 1.35, 7.579], [3.357, 1.663, 6.299], [1.394, 6.267, 11.661], [8.288, 2.269, 6.659], [8.691, 3.721, 11.362], [0.463, 4.927, 12.064], [2.456, 10.198, 13.864], [7.802, 7.962, 10.56], [9.252, 4.658, 5.809], [2.946, 2.609, 7.58], [0.332, 9.541, 6.148], [7.2, 8.261, 13.737], [2.288, 4.052, 7.908], [7.985, 3.82, 6.34], [8.599, 2.178, 9.295], [7.729, 2.754, 10.514], [4.647, 9.438, 7.38], [2.798, 10.272, 9.477], [0.233, 6.815, 6.126], [1.908, 10.267, 8.098], [6.268, 4.406, 8.584], [8.918, 1.454, 7.897], [4.84, 5.424, 5.976], [10.214, 3.481, 11.922], [10.433, 8.205, 8.375], [5.26, 6.396, 13.432], [6.484, 3.77, 10.041], [7.622, 9.087, 7.654], [9.158, 7.107, 10.438], [4.16, 0.255, 6.526], [5.475, 5.844, 8.551], [7.841, 9.583, 13.056], [4.175, 7.852, 7.132], [10.364, 5.351, 6.764], [8.543, 8.26, 6.601], [1.026, 4.237, 6.907], [6.755, 6.753, 13.103], [7.865, 5.699, 13.507], [4.233, 2.712, 5.382], [7.064, 1.518, 11.27], [5.255, 3.833, 5.998], [10.2, 4.678, 15.367], [7.118, 1.434, 22.709], [7.377, 3.191, 18.614], [7.121, 4.934, 22.719], [1.867, 1.432, 22.709], [8.729, 3.15, 17.045], [3.162, 10.175, 22.34], [10.773, 10.179, 17.664], [7.381, 6.695, 18.576], [9.888, 3.182, 20.95], [5.958, 1.512, 19.038], [8.486, 4.931, 18.816], [5.723, 10.253, 17.148], [9.56, 8.434, 22.761], [7.166, 6.681, 20.757], [4.711, 5.005, 17.515], [6.001, 4.934, 19.085], [7.163, 10.184, 20.752], [2.163, 6.652, 18.657], [0.812, 1.555, 19.158], [3.289, 8.464, 18.808], [4.537, 8.97, 15.128], [7.167, 3.19, 20.755], [8.764, 6.653, 17.002], [9.996, 4.916, 17.31], [1.915, 6.678, 20.757], [3.165, 3.178, 22.343], [7.119, 8.435, 22.71], [7.207, 10.162, 18.579], [0.832, 3.12, 17.174], [8.414, 10.181, 22.335], [4.635, 10.177, 20.95], [0.501, 1.432, 21.235], [8.415, 3.18, 22.339], [2.819, 9.746, 16.704], [8.415, 6.681, 22.342], [3.164, 6.676, 22.344], [0.5, 8.431, 21.236], [4.308, 8.428, 22.767], [4.738, 1.678, 17.235], [4.313, 4.926, 22.769], [5.952, 8.439, 19.015], [5.749, 8.428, 21.239], [10.423, 8.748, 15.568], [4.637, 6.678, 20.956], [10.025, 1.57, 17.526], [1.867, 8.428, 22.712], [0.504, 4.931, 21.24], [3.348, 4.951, 19.003], [2.031, 10.132, 18.629], [9.559, 1.428, 22.76], [9.886, 10.182, 20.944], [5.973, 6.696, 17.105], [4.307, 1.423, 22.762], [1.917, 3.188, 20.756], [0.782, 6.626, 17.186], [0.8, 4.883, 19.065], [3.239, 1.338, 18.53], [4.604, 8.337, 17.257], [5.754, 4.93, 21.243], [3.486, 6.597, 17.039], [2.18, 3.214, 18.666], [6.036, 3.292, 17.029], [4.64, 3.181, 20.956], [1.913, 10.179, 20.753], [9.563, 4.929, 22.763], [5.749, 1.428, 21.237], [8.454, 8.52, 18.758], [10.037, 8.234, 17.499], [1.87, 4.931, 22.718], [8.448, 1.306, 18.758], [9.887, 6.681, 20.953], [8.343, 10.068, 16.402], [3.5, 3.404, 17.003], [4.668, 4.495, 12.044], [10.088, 2.718, 13.297], [4.021, 1.147, 15.421], [0.658, 9.86, 12.193], [2.942, 6.064, 11.9], [3.282, 1.047, 12.325], [6.315, 9.846, 15.291], [3.851, 8.295, 12.593], [4.888, 0.263, 12.204], [1.444, 2.96, 14.778], [0.803, 8.297, 19.138], [9.915, 6.703, 14.294], [8.08, 3.454, 14.544]]}, "run_times": ["melt and quench of 2 cells with the learned potential PET-MAD, 64 runs (159 atoms): 2,457 to 6,247 s each on 4 vCPUs (AMD EPYC, Intel Xeon).", "r²SCAN relaxation, 128 runs (159 atoms): 148 to 805 s each on 16 vCPUs (AMD EPYC, Intel Xeon).", "HSE06 single point, 4 runs (159 atoms): 485 to 818 s each on 16 vCPUs (AMD EPYC, Intel Xeon)."]}